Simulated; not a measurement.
{"formula": "La(H2PO2)3·H2O", "space_group": "P-1", "property": "one free layer's structure and bands, and the energy to peel it off the crystal", "method": {"name": "r²SCAN+rVV10, with HSE06 for the gap that is marked so", "program": "dft", "known_error": "In our tests its exfoliation energies lay within the wide scatter of measurements for three crystals and 35% under the one measurement for a fourth, the gaps of 11 monolayers were on average a fifth narrower than tunnelling spectra give on a substrate (which itself narrows them), and the ionisation energies of three dichalcogenides were within 0.15 eV of the usual values on a substrate, so that with the narrow gaps their affinities came out 0.4 to 0.6 eV too large, while wide-gap BN's ionisation energy was 1.5 eV too small. Those tests were all without HSE06."}, "notes": ["The layers touch through hydrogen atoms and may be held by hydrogen bonds, which hold none of the crystals in our tests.", "Here k is in the reciprocal vectors of the layer's cell.", "The layer's values leave out spin–orbit coupling.", "The shortest contact between the crystal's layers is H–O.", "The layer was relaxed with about 14 Å of vacuum between its images, keeping its symmetry, and wasn't tested for distortions or unstable vibrations. Its cell is converged to about 0.3% by its stress, with any steps made between relaxations in fixed cells.", "The space group and the ground state are the bulk crystal's, as are the sizes of the errors in the later notes, though their warnings about the method hold for the layer too.", "The remaining notes are on the crystal's structure and ground state.", "The gap in r²SCAN+rVV10 is typically 20 to 30% too narrow, by our tests."], "caution": "Some of these results are doubtful; see the notes after them.", "structure": {"free_layer": {"layer_group_in_its_standard_setting": "p-1", "cell": {"a": 7.155, "b": 9.566, "gamma": 111.82}, "columns": ["element", "x", "y", "height_Å"], "atoms": [["La", 0.8366, 0.6462, -0.413], ["La", 0.1634, 0.3538, 0.413], ["H", 0.3947, 0.5035, -4.125], ["H", 0.9904, 0.0791, -3.136], ["H", 0.3865, 0.2958, -3.113], ["H", 0.9649, 0.6082, -3.095], ["H", 0.1329, 0.5734, -2.311], ["H", 0.1964, 0.029, -1.733], ["H", 0.6091, 0.1709, -1.649], ["H", 0.3865, 0.8574, -0.557], ["H", 0.6135, 0.1426, 0.557], ["H", 0.3909, 0.8291, 1.649], ["H", 0.8036, 0.971, 1.733], ["H", 0.8671, 0.4266, 2.311], ["H", 0.0351, 0.3918, 3.095], ["H", 0.6136, 0.7042, 3.113], ["H", 0.0096, 0.9209, 3.136], ["H", 0.6054, 0.4965, 4.125], ["P", 0.423, 0.4491, -2.859], ["P", 0.9954, 0.0208, -1.843], ["P", 0.6291, 0.2506, -0.44], ["P", 0.3709, 0.7494, 0.44], ["P", 0.0046, 0.9792, 1.843], ["P", 0.577, 0.5509, 2.859], ["O", 0.6394, 0.5277, -2.451], ["O", 0.0668, 0.6468, -2.414], ["O", 0.258, 0.4575, -1.948], ["O", 0.8538, 0.8588, -1.824], ["O", 0.9626, 0.1276, -0.838], ["O", 0.8364, 0.3751, -0.374], ["O", 0.4587, 0.3066, -0.313], ["O", 0.5413, 0.6934, 0.313], ["O", 0.1636, 0.6249, 0.374], ["O", 0.0374, 0.8724, 0.838], ["O", 0.1462, 0.1412, 1.824], ["O", 0.742, 0.5425, 1.948], ["O", 0.9332, 0.3532, 2.414], ["O", 0.3606, 0.4723, 2.451]], "relaxed_in": "r²SCAN+rVV10"}, "bulk_crystal": {"cell": {"a": 7.145, "b": 7.957, "c": 8.731, "alpha": 109.88, "beta": 98.14, "gamma": 105.62}, "sites": [["La", "2i", 0.1554, 0.3156, 0.3743], ["H", "2i", 0.0575, 0.354, 0.8759], ["H", "2i", 0.1758, 0.9964, 0.5497], ["H", "2i", 0.1905, 0.792, 0.4672], ["H", "2i", 0.2276, 0.1691, 0.9146], ["H", "2i", 0.3537, 0.6525, 0.9204], ["H", "2i", 0.3702, 0.8848, 0.8314], ["H", "2i", 0.4486, 0.5672, 0.1255], ["H", "2i", 0.4529, 0.8622, 0.2522], ["P", "2i", 0.0345, 0.187, 0.9064], ["P", "2i", 0.3509, 0.6914, 0.7744], ["P", "2i", 0.4668, 0.7039, 0.2859], ["O", "2i", -0.0075, 0.221, 0.0774], ["O", "2i", 0.1353, 0.8692, 0.5502], ["O", "2i", 0.1167, 0.9783, 0.2432], ["O", "2i", 0.1485, 0.5703, 0.6482], ["O", "2i", 0.2865, 0.6322, 0.3477], ["O", "2i", 0.3252, 0.2419, 0.6037], ["O", "2i", 0.4712, 0.3391, 0.291]], "relaxed_in": "r²SCAN+rVV10", "starting_structure": "a calculated one from the Materials Project"}}, "values": {"exfoliation_energy_meV_per_Å2": 21.6, "exfoliation_energy_meV_per_atom": 36, "exfoliation_energy_without_relaxing_the_layer_meV_per_Å2": 26.8, "layer_band_gap_eV": 5.79, "layer_gap_is_direct": null, "layer_least_direct_gap_eV": 5.8, "layer_least_direct_gap_at": "Γ", "layer_band_gap_hse06_eV": 6.55, "layer_ionisation_energy_eV": 6.53, "layer_electron_affinity_eV": 0.74, "layer_magnetic_order": "none", "layer_thickness_between_outermost_nuclei_Å": 8.25, "layer_strain_when_freed_percent": {"least": -1.7, "greatest": 0.6}, "layer_spacing_in_the_crystal_Å": 6.76, "shortest_contact_between_layers_Å": 1.81}, "ground_state": {"method": "r²SCAN+rVV10", "program": "dft", "energy_above_hull_meV_per_atom": 54, "magnetic_order": "none"}, "notes_on_the_results": {"notes": ["The layer changes its shape when it's freed, with atoms moving by up to 1.3 Å.", "The layer's gap comes out indirect, with its valence top at k = (0, 0.5) and its conduction bottom at Γ, but by under 0.1 eV, too little for the method to settle.", "In HSE06, by the DFT code, at the same positions and without spin–orbit coupling, the layer's gap is 6.55 eV, direct or nearly so. The crystal's gap in HSE06 is 6.89 eV.", "The lowest empty level lies so near the vacuum's that it may be a diffuse state, which spreads out from the layer's faces. Its depth, and so the gap and the affinity, can depend much on the functional."]}, "run_times": {"this_property": ["r²SCAN+rVV10 single point, 12 runs (38 atoms): from 10 s to 16 s (both of those: 48 k-points) on 16 vCPUs (AMD EPYC), summing to 2.5 min.", "r²SCAN+rVV10 relaxation in a fixed cell, 7 runs (38 atoms): from 26 s (12 k-points, cell with vacuum, 8 steps) to 42 s (48 k-points, 10 steps) on 16 vCPUs (AMD EPYC), summing to 3.8 min.", "r²SCAN+rVV10 single point with band energies, 2 runs (38 atoms, 12 k-points, cell with vacuum): 34 s (bands at 28 k-points) and 41 s (bands at 55 k-points) on 16 vCPUs (AMD EPYC).", "HSE06 single point with band energies (38 atoms, 6 k-points, bands at 2 k-points, cell with vacuum): 30 s on 32 vCPUs (AMD EPYC).", "HSE06 single point with band energies (38 atoms, 12 k-points, bands at 3 k-points): 23 s on 16 vCPUs (AMD EPYC).", "Together these used 2.4 vCPU-hours."]}}